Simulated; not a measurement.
{"formula": "Mg2Ta2VO8", "space_group": "C2/c", "property": "dielectric response", "method": {"name": "r²SCAN+U (U = 1 eV on V) finite displacements for the vibrations and the Born charges, by forces and Berry phases, and HSE06 perturbation theory for the electronic permittivity, at 0 K, in its magnetic order", "program": "dft", "known_error": "In our tests of this method on magnetic insulators in which HSE06 gave a value, most of them with a U, the electronic permittivity was typically 5% from the measured one (12 crystals, whose mean errors reached 10%), and the static one typically 7% (15, many measured at room temperature, whose mean errors reached 21%)."}, "notes": ["Perturbation theory here doesn't take r²SCAN with spin, so the electronic permittivity is HSE06's, on the same structure.", "The indices and the reflectance, at normal incidence, hold well below the gap and above the vibrations, and the polarisability is by Clausius and Mossotti's relation. A single permittivity is a mean over directions, and the single index and the reflectance follow from the mean electronic permittivity. The principal indices are listed lowest first, and the birefringence is their spread.", "Tensors have x along a and y in the plane of a and b, and a Born tensor is that of the atom at its site's listed position, with a row for each direction of the field. An element's sites are numbered in the structure's order.", "The listed frequencies are harmonic, at Γ and transverse, with each degenerate set given once. Stability away from Γ wasn't calculated.", "The values leave out spin–orbit coupling.", "The remaining notes are on the crystal's structure and ground state.", "In our tests on oxides, the gap in r²SCAN with a U missed measured ones by 0.5 eV on average, and was about as often too wide as too narrow.", "r²SCAN+U can choose the wrong magnetic order, or give one to a crystal that really has none."], "caution": "The crystal's structure or ground state is in some doubt; see the notes after the results.", "structure": {"cell": {"a": 19.019, "b": 5.955, "c": 5.157, "beta": 89.65}, "sites": [["Mg", "8f", 0.2279, 0.1419, 0.2462], ["Ta", "8f", 0.1167, 0.3355, 0.7472], ["V", "4e", 0, 0.1418, 0.25], ["O", "8f", 0.0602, 0.1257, 0.5942], ["O", "8f", 0.0717, 0.3897, 0.083], ["O", "8f", 0.1869, 0.397, 0.4563], ["O", "8f", 0.1914, 0.146, 0.8834]], "relaxed_in": "r²SCAN+U (U = 1 eV on V)", "starting_structure": "a calculated one from the Materials Project"}, "values": {"static_permittivity": 12.7, "electronic_permittivity": 4.06, "ionic_permittivity": 8.62, "refractive_index": 2.01, "principal_refractive_indices": [1.987, 2.003, 2.053], "birefringence": 0.066, "reflectance_below_the_gap": 0.113, "electronic_polarisability_Å3_per_formula_unit": 17.6, "static_permittivity_tensor": [[12.7, 0, 1.6], [0, 10.4, 0], [1.6, 0, 14.9]], "electronic_permittivity_tensor": [[3.99, 0, 0.09], [0, 4.01, 0], [0.09, 0, 4.18]], "born_charges_e": [{"site": "Mg", "mean": 2.32, "tensor": [[2.81, -0.04, 0], [-0.15, 2.07, -0.14], [0.04, 0.33, 2.08]]}, {"site": "Ta", "mean": 5.51, "tensor": [[4.97, -0.1, 0.25], [-0.26, 5.34, 0.14], [0.25, -0.21, 6.21]]}, {"site": "V", "mean": 2.02, "tensor": [[2.06, 0, 0.17], [0, 2.18, 0], [0.07, 0, 1.82]]}, {"site": "O1", "mean": -1.93, "tensor": [[-1.88, -1.07, -0.72], [-1.12, -2.28, -0.65], [-0.7, -0.53, -1.64]]}, {"site": "O2", "mean": -2.3, "tensor": [[-1.5, -0.47, 0.39], [-0.51, -2.26, -0.94], [0.48, -0.93, -3.14]]}, {"site": "O3", "mean": -2.35, "tensor": [[-2.62, 0.25, 0.53], [0.24, -1.87, 0.5], [0.42, 0.51, -2.57]]}, {"site": "O4", "mean": -2.26, "tensor": [[-2.82, 0.91, -0.54], [0.91, -2.11, 0.41], [-0.53, 0.28, -1.85]]}], "infrared_active_frequencies_cm-1": [96, 123, 166, 170, 183, 202, 205, 230, 245, 250, 267, 273, 304, 307, 315, 318, 331, 359, 369, 372, 394, 437, 438, 479, 494, 498, 518, 539, 540, 602, 615, 618, 683, 705, 810, 824], "permittivity_that_each_adds": [0.1, 0.17, 0.06, 0.14, 0.42, 0.0, 0.29, 0.04, 0.27, 1.14, 0.04, 0.54, 0.22, 0.68, 0.6, 0.0, 0.01, 0.36, 0.02, 0.33, 0.09, 0.33, 0.5, 0.79, 0.2, 0.03, 0.23, 0.12, 0.11, 0.1, 0.11, 0.08, 0.35, 0.04, 0.07, 0.02], "other_optical_frequencies_cm-1": [82, 91, 115, 129, 159, 172, 191, 202, 210, 232, 238, 263, 277, 281, 295, 298, 339, 341, 347, 353, 359, 377, 413, 420, 428, 463, 477, 507, 517, 530, 544, 545, 596, 607, 609, 702, 762, 813, 841], "highest_polar_longitudinal_frequency_cm-1": 859}, "ground_state": {"method": "r²SCAN+U", "program": "dft", "energy_above_hull_meV_per_atom": 12, "magnetic_order": "antiferromagnetic"}, "notes_on_the_results": {"notes": ["Of the 8.62 that the ions add to the mean permittivity, 1.14 comes from the vibration at 250 cm⁻¹ (kinetic energy 65% O, 12% Mg and 12% V) and 0.79 from that at 479 cm⁻¹ (73% O and 20% Mg). The lowest vibration that adds 0.1 or more is at 96 cm⁻¹ (73% Ta and 16% Mg), and adds 0.10. The polar vibrations' mean frequency, weighted by what each adds and taken over inverse squares, is 275 cm⁻¹.", "The lowest optical vibration's kinetic energy is 84% Ta and 12% O, and the highest one's 94% O.", "The structure's symmetry forbids piezoelectricity.", "For comparison, the crystal was relaxed again and calculated wholly in PBEsol, with a U of 2.4 eV on V. Its volume there is 0.5% smaller. Its gap on the k-mesh is then 1.63 eV. That gives a mean electronic permittivity of 4.80 and a static one of 13.8, with the lowest vibration at 79 cm⁻¹. That relaxation, and any run in PBEsol with phonons or Berry phases, count in this record's times, but not in its values.", "The remaining notes are on the crystal's structure and ground state.", "The lowest calculated mixture of competing phases rests on the fitted energy of V, with which that metal's compounds are usually off by 0.1 eV for each of its atoms, and seldom by over 0.3. Alloys and other metal-rich compounds of V are left out in r²SCAN+U, and one of them might lower the mixture."]}, "run_times": {"this_property": ["r²SCAN+U finite-difference Γ-point phonons with their ground state (26 atoms, 48 k-points, spin-polarised): 16 min on 16 vCPUs (AMD EPYC).", "r²SCAN+U single point with Berry-phase polarisation, 40 runs (26 atoms, 150 k-points, spin-polarised): 43 s to 3.9 min each on 16 vCPUs, summing to 45 min.", "HSE06 single point (26 atoms, 18 k-points, spin-polarised): 60 s on 16 vCPUs (Intel Xeon).", "HSE06 DFPT permittivity and Born charges with their ground state (26 atoms, 18 k-points, further k-points of its own for the field's response, spin-polarised): 5.0 min on 32 vCPUs (AMD EPYC).", "PBEsol+U single point (26 atoms, 36 k-points, spin-polarised): 27 s on 4 vCPUs (AMD EPYC).", "PBEsol+U single point (26 atoms, 128 k-points, spin-polarised): 26 s on 16 vCPUs (AMD EPYC).", "PBEsol+U relaxation (26 atoms, 36 k-points, spin-polarised, 6 steps): 19 s on 16 vCPUs (AMD EPYC).", "PBEsol+U single point with band energies, 2 runs (26 atoms, 128 k-points, spin-polarised): 37 s (bands at 45 k-points) and 40 s (bands at 61 k-points) on 16 vCPUs (AMD EPYC).", "PBEsol+U DFPT Γ-point phonons, permittivity and Born charges with their ground state (26 atoms, 48 k-points, further k-points of its own for the field's response, spin-polarised): 3.6 min on 16 vCPUs (AMD EPYC).", "Together these used 21 vCPU-hours."]}}